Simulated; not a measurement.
{"material": "PtSn on diamond(111)", "family": "contacts to diamond", "design": {"semiconductor": "diamond", "face": "(111)", "contact": "PtSn", "termination": null}, "name": "PtSn on diamond(111)", "semiconductor": "diamond", "semiconductor_face": "(111)", "contact": "PtSn", "contact_structure": "relaxed from COD 1539840", "contact_space_group": "P6_3/mmc", "spin": "none, so any magnetic order is left out", "terminating_element": null, "segregated_element": null, "method": "Periodic cells of alternating semiconductor and contact, each with two interfaces and its own orientation of the contact, which takes the strain. The learned potential PET-MAD chose each cell's endings and arrangement. Our DFT code then relaxed all but the semiconductor's middle in r²SCAN (PAW, 480 eV). A barrier joins r²SCAN's Fermi level to the bulk's HSE06 band edges through the electrostatic potential in that middle, with spin–orbit coupling in the valence edge. It and the interface energy are means of the cell's two interfaces. The interface energy is against the bulk semiconductor and the strained contact, whose strain energy is the learned potential's, at the chemical potentials given, which are in the middle of any range that is left free, and against the pure element for any added atoms. That with no reservoir has each cell at the potentials that favour it least, of those that the two crystals allow. A relaxation has settled once its forces are under 0.12 eV/Å and the next step promises under 0.03 eV, or once they are under 0.35 eV/Å and two steps have gained under 0.03 eV.", "check_against_measurements": {"summary": "This method failed its comparison with measurements on such contacts. Against published hole barriers of 38 contacts on bare or terminated diamond, it was 0.62 eV off (root mean square), and 0.31 eV too high on average. The difference between two contacts or terminations was 0.66 eV off, which ties with the 0.67 eV of predicting none. Compounds and interface energies are unchecked. That comparison came before terminated faces were made to keep their order, and a rerun of most of those cases was no better. The calculated gap is 5.30 eV, against a measured 5.47 (as quoted by Baumann and Nemanich, Journal of Applied Physics 83, 2072, 1998). So these values are this method's, and aren't known to be a real contact's.", "properties": {}}, "notes": ["with one cell, the barrier is that of the arrangement found, and another search could give a different one", "every interface is clean and at 0 K; the search lets the outer 3 to 4 Å of each crystal mix, which for a reactive metal can take up most or all of the contact, as that may be only 11 Å thick", "the search is short and can miss the lowest arrangement, and the barriers have no image lowering or band bending", "the k-mesh is shifted to leave out the zone's centre, so states at a band's very edge aren't sampled; a negative barrier means that the Fermi level lies in the band, and its size is rough", "VASP supplied the band edges' small steps from the k-mesh to the true extrema, and the spin–orbit shift"], "electron_barrier_eV": 3.96, "hole_barrier_eV": 1.33, "hse06_band_gap_eV": 5.3, "interface_energy_J_per_m2": 3.6, "interface_energy_with_no_reservoir_J_per_m2": 3.8, "values_are": "means over the cells", "cells_without_a_result": 0, "barrier_standard_error_eV": 0.14, "barrier_standard_error_is": "from the 0.14 eV by which such a contact's cells usually scatter", "chemical_potentials_against_the_elements_eV": {"C": 0.0, "Pt": -0.67, "Sn": -0.67}, "cells": [{"contact_face": "(10-11)", "contact_strains_percent": [5.4, -3.8], "area_angstrom2": 27.4, "formula": "C100Pt9Sn10", "electron_barrier_eV": 3.96, "hole_barrier_eV": 1.33, "interface_energy_J_per_m2": 3.6, "k_mesh": [6, 4, 1], "largest_force_eV_per_angstrom": 0.31, "relaxation_settled": true, "thickest_mixed_layer_angstrom": 0.0, "contact_atoms": 19, "contact_atoms_over_3.6_angstrom_from_the_semiconductors": 13, "structure_from_the_learned_potential": {"lattice_angstrom": [[0.0, 4.361, 0.0], [-6.294, -2.18, 0.0], [-2.033, -1.562, 35.083]], "species": ["Pt", "Sn", "Pt", "Sn", "Pt", "Sn", "C", "C", "C", "C", "C", "C", "C", "C", "C", "C", "C", "C", "C", "C", "C", "C", "C", "C", "C", "C", "C", "C", "C", "C", "C", "C", "C", "C", "C", "C", "C", "C", "C", "C", "C", "C", "C", "C", "C", "C", "C", "C", "C", "C", "C", "C", "C", "C", "C", "C", "C", "C", "C", "C", "C", "C", "C", "C", "C", "C", "C", "C", "C", "C", "C", "C", "C", "C", "C", "C", "C", "C", "C", "C", "C", "C", "C", "C", "C", "C", "C", "C", "C", "C", "C", "C", "C", "C", "C", "C", "C", "C", "C", "C", "C", "C", "C", "C", "C", "C", "Sn", "Pt", "Sn", "Pt", "Sn", "Pt", "Sn", "Pt", "Sn", "Pt", "Sn", "Pt", "Sn"], "cartesian_positions_angstrom": [[-2.147, 0.049, -15.607], [-0.482, 2.229, -15.336], [-4.373, 0.05, -14.116], [-1.949, 0.048, -12.815], [-0.316, 2.216, -12.512], [-4.819, 2.232, -12.556], [-1.219, 2.187, -10.54], [-2.504, 0.01, -10.579], [-3.806, 2.191, -10.533], [-6.276, 2.169, -10.425], [-5.084, -0.011, -10.479], [-2.517, 2.912, -10.125], [-3.787, 0.723, -10.121], [-1.246, 0.726, -10.063], [-6.294, 0.732, -9.979], [-5.049, -1.45, -10.0], [-2.517, 2.909, -8.502], [-1.26, 0.723, -8.474], [-3.785, 0.728, -8.487], [-6.298, 0.72, -8.434], [-5.032, -1.454, -8.442], [-2.52, 1.459, -7.988], [-1.264, 3.629, -7.964], [-3.769, -0.725, -7.976], [-5.041, 1.45, -7.954], [-0.003, 1.447, -7.944], [-2.524, 1.455, -6.428], [-1.266, 3.63, -6.42], [-3.772, -0.725, -6.426], [0.001, 1.45, -6.412], [-5.029, 1.448, -6.418], [-3.778, 2.181, -5.912], [-1.262, 2.175, -5.906], [-6.293, 2.174, -5.912], [-2.519, 0.002, -5.906], [-5.031, -0.002, -5.905], [-3.774, 2.182, -4.369], [-6.296, 2.174, -4.37], [-1.262, 2.178, -4.363], [-5.036, 0.001, -4.366], [-2.518, -0.0, -4.362], [-5.037, -1.454, -3.853], [-2.518, 2.906, -3.848], [-3.777, 0.728, -3.851], [-0.002, 2.903, -3.849], [-1.258, 0.725, -3.85], [-5.036, -1.454, -2.313], [-2.518, 2.907, -2.313], [-3.777, 0.727, -2.313], [0.0, 2.907, -2.313], [-1.259, 0.727, -2.313], [-3.777, -0.727, -1.799], [-1.259, 3.634, -1.799], [-2.518, 1.454, -1.799], [-5.036, 1.454, -1.799], [0.0, 1.454, -1.799], [-3.777, -0.727, -0.257], [-1.259, 3.634, -0.257], [-2.518, 1.454, -0.257], [-5.036, 1.454, -0.257], [0.0, 1.454, -0.257], [-2.518, 0.0, 0.257], [0.0, 4.361, 0.257], [-1.259, 2.18, 0.257], [-3.777, 2.18, 0.257], [-5.036, 0.0, 0.257], [-2.518, 0.0, 1.799], [0.0, 4.361, 1.799], [-1.259, 2.18, 1.799], [-3.777, 2.18, 1.799], [-5.036, 0.0, 1.799], [-1.259, 0.727, 2.313], [-5.036, -1.454, 2.313], [0.0, 2.907, 2.313], [-2.518, 2.907, 2.313], [-3.777, 0.727, 2.313], [-1.254, 0.729, 3.852], [-5.034, -1.454, 3.851], [0.001, 2.907, 3.849], [-2.511, 2.902, 3.854], [-3.777, 0.731, 3.847], [-5.037, 1.456, 4.359], [-3.771, -0.722, 4.353], [-6.295, -0.724, 4.366], [-2.514, 1.446, 4.363], [-1.253, 3.634, 4.367], [-5.042, 1.456, 5.901], [-3.767, -0.725, 5.895], [-0.002, 1.454, 5.915], [-2.509, 1.447, 5.912], [-1.254, 3.631, 5.925], [-5.031, -0.003, 6.382], [-3.77, 2.179, 6.385], [-0.002, 4.365, 6.427], [-2.51, -0.003, 6.421], [-1.26, 2.18, 6.442], [-5.026, -0.011, 7.933], [-3.774, 2.18, 7.955], [-2.52, -0.008, 8.007], [-6.283, 2.173, 8.049], [-1.256, 2.174, 8.062], [-5.012, -1.45, 8.386], [-3.791, 0.726, 8.383], [-6.26, 0.71, 8.479], [-1.262, 0.712, 8.514], [-2.542, 2.901, 8.516], [-5.102, 0.67, 10.462], [-3.234, 2.867, 10.564], [-1.646, 0.679, 10.776], [-5.538, -1.511, 12.069], [-3.142, 2.852, 13.342], [-1.472, 0.672, 13.575], [-6.092, 0.674, 13.747], [-3.721, 0.668, 15.041], [-1.362, 0.67, 16.362], [-5.978, 0.67, 16.52], [-4.287, 2.85, 16.694], [-1.928, 2.848, 18.022], [-5.843, 0.668, 19.288]]}, "structure_relaxed_in_r2scan": {"lattice_angstrom": [[0.0, 4.361, 0.0], [-6.294, -2.18, 0.0], [-1.913, -1.508, 35.038]], "species": ["Pt", "Sn", "Pt", "Sn", "Pt", "Sn", "C", "C", "C", "C", "C", "C", "C", "C", "C", "C", "C", "C", "C", "C", "C", "C", "C", "C", "C", "C", "C", "C", "C", "C", "C", "C", "C", "C", "C", "C", "C", "C", "C", "C", "C", "C", "C", "C", "C", "C", "C", "C", "C", "C", "C", "C", "C", "C", "C", "C", "C", "C", "C", "C", "C", "C", "C", "C", "C", "C", "C", "C", "C", "C", "C", "C", "C", "C", "C", "C", "C", "C", "C", "C", "C", "C", "C", "C", "C", "C", "C", "C", "C", "C", "C", "C", "C", "C", "C", "C", "C", "C", "C", "C", "C", "C", "C", "C", "C", "C", "Sn", "Pt", "Sn", "Pt", "Sn", "Pt", "Sn", "Pt", "Sn", "Pt", "Sn", "Pt", "Sn"], "cartesian_positions_angstrom": [[-2.289, 0.024, -15.583], [-0.624, 2.202, -15.393], [-4.536, 0.026, -14.086], [-2.132, 0.033, -12.815], [-0.515, 2.205, -12.582], [-4.942, 2.205, -12.544], [-1.237, 2.171, -10.562], [-2.516, -0.004, -10.557], [-3.81, 2.184, -10.555], [-6.283, 2.161, -10.469], [-5.071, -0.019, -10.433], [-2.525, 2.898, -10.124], [-3.791, 0.72, -10.116], [-1.256, 0.719, -10.072], [-6.303, 0.723, -9.998], [-5.047, -1.453, -10.016], [-2.521, 2.91, -8.514], [-1.269, 0.724, -8.488], [-3.783, 0.732, -8.486], [-6.31, 0.726, -8.449], [-5.045, -1.447, -8.456], [-2.522, 1.463, -7.994], [-1.272, 3.634, -7.971], [-3.78, -0.722, -7.986], [-5.047, 1.454, -7.965], [-0.012, 1.451, -7.958], [-2.527, 1.458, -6.435], [-1.274, 3.636, -6.426], [-3.775, -0.721, -6.429], [-0.012, 1.451, -6.419], [-5.038, 1.456, -6.419], [-3.78, 2.185, -5.916], [-1.269, 2.182, -5.917], [-6.306, 2.179, -5.911], [-2.522, 0.008, -5.911], [-5.041, -0.001, -5.912], [-3.781, 2.183, -4.371], [-6.297, 2.182, -4.37], [-1.264, 2.182, -4.374], [-5.036, 0.001, -4.366], [-2.521, 0.005, -4.367], [-5.039, -1.453, -3.854], [-2.522, 2.909, -3.858], [-3.778, 0.731, -3.855], [-0.004, 2.909, -3.857], [-1.26, 0.731, -3.856], [-5.036, -1.454, -2.313], [-2.518, 2.907, -2.313], [-3.777, 0.727, -2.313], [0.0, 2.907, -2.313], [-1.259, 0.727, -2.313], [-3.777, -0.727, -1.799], [-1.259, 3.634, -1.799], [-2.518, 1.454, -1.799], [-5.036, 1.454, -1.799], [0.0, 1.454, -1.799], [-3.777, -0.727, -0.257], [-1.259, 3.634, -0.257], [-2.518, 1.454, -0.257], [-5.036, 1.454, -0.257], [0.0, 1.454, -0.257], [-2.518, 0.0, 0.257], [0.0, 4.361, 0.257], [-1.259, 2.18, 0.257], [-3.777, 2.18, 0.257], [-5.036, 0.0, 0.257], [-2.518, 0.0, 1.799], [0.0, 4.361, 1.799], [-1.259, 2.18, 1.799], [-3.777, 2.18, 1.799], [-5.036, 0.0, 1.799], [-1.259, 0.727, 2.313], [-5.036, -1.454, 2.313], [0.0, 2.907, 2.313], [-2.518, 2.907, 2.313], [-3.777, 0.727, 2.313], [-1.26, 0.728, 3.857], [-5.039, -1.45, 3.854], [-0.009, 2.911, 3.86], [-2.519, 2.908, 3.855], [-3.782, 0.729, 3.858], [-5.046, 1.458, 4.366], [-3.777, -0.726, 4.365], [-6.3, -0.726, 4.368], [-2.515, 1.454, 4.367], [-1.265, 3.638, 4.374], [-5.047, 1.458, 5.91], [-3.781, -0.727, 5.903], [-0.008, 1.457, 5.922], [-2.522, 1.454, 5.915], [-1.267, 3.637, 5.934], [-5.04, -0.002, 6.395], [-3.783, 2.178, 6.397], [-0.009, 4.369, 6.429], [-2.525, 0.002, 6.431], [-1.268, 2.186, 6.45], [-5.043, -0.002, 7.951], [-3.794, 2.184, 7.944], [-2.543, 0.008, 8.014], [-6.298, 2.187, 8.055], [-1.272, 2.187, 8.069], [-5.026, -1.432, 8.372], [-3.813, 0.745, 8.417], [-6.278, 0.724, 8.488], [-1.28, 0.724, 8.501], [-2.563, 2.916, 8.506], [-5.15, 0.695, 10.484], [-3.286, 2.878, 10.526], [-1.672, 0.687, 10.758], [-5.564, -1.486, 12.026], [-3.184, 2.875, 13.336], [-1.52, 0.691, 13.522], [-6.144, 0.686, 13.7], [-3.772, 0.699, 15.002], [-1.408, 0.691, 16.325], [-6.009, 0.692, 16.488], [-4.315, 2.875, 16.653], [-1.95, 2.869, 17.977], [-5.872, 0.703, 19.278]]}}], "notes_on_the_results": {"notes": ["the search could add or remove atoms at the chemical potentials given, as if from a reservoir, and the interface energy includes what that gained; had the two crystals been their only source, with pure elements left over, the same cells would give 3.80 J/m², or less if those elements reacted in turn"]}, "run_times": ["structure search with the learned potential PET-MAD, 2 runs (119 to 134 atoms): 799 to 916 s each on 16 vCPUs (AMD EPYC).", "r²SCAN relaxation in our DFT code (119 atoms): 78 s on 16 vCPUs (AMD EPYC).", "r²SCAN single point in our DFT code (119 atoms): 102 s on 16 vCPUs (AMD EPYC)."]}